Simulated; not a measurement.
{"material": "amorphous Ge₃₁Te₅₆Se₁₃", "nominal_atomic_percent": {"Ge": 31.0, "Se": 13.0, "Te": 56.0}, "how_its_cells_were_made": "A learned potential (a NEP) cooled 6 melts of about 100 atoms (starting temperature 1200 K) at 0.7 K/ps, under 0.3 GPa, and another, PET-MAD, annealed them. VASP, in r²SCAN+rVV10 without spin, then relaxed each glass's atoms and volume at 0 K. The melts were cooled under a load, which was chosen to bring six trial glasses near their measured densities. So fast a quench leaves more disorder than a real glass has, and the composition may really crystallise or unmix.", "cell": "Number 2 of 6. One cell's values scatter about the glass's.", "atoms_in_the_cell": {"Ge": 31, "Se": 13, "Te": 56}, "structure": {"method": "A learned potential's quench, last relaxed in r²SCAN+rVV10 by our DFT code.", "cubic_cell_side_angstrom": 14.827, "positions_angstrom": {"Ge": [[6.52, 6.44, 3.86], [3.23, 0.71, 13.09], [12.9, 13.74, 2.7], [9.15, 13.94, 6.06], [6.18, 0.61, 0.89], [9.84, 1.72, 1.63], [5.26, 10.32, 9.16], [7.56, 4.84, 0.66], [7.66, 5.76, 9.4], [12.29, 9.88, 1.6], [0.01, 6.95, 5.57], [0.08, 4.6, 11.48], [1.01, 1.18, 3.34], [8.96, 8.54, 1.37], [6.54, 13.62, 12.28], [12.3, 7.07, 7.77], [2.41, 2.38, 9.45], [0.45, 10.77, 5.07], [2.87, 7.57, 2.45], [5.18, 12.74, 8.68], [3.35, 0.26, 6.27], [5.68, 9.85, 2.27], [8.77, 12.19, 1.95], [9.3, 12.73, 10.36], [14.57, 1.93, 13.5], [1.0, 14.67, 7.02], [8.79, 11.09, 8.4], [9.04, 2.6, 7.67], [1.91, 11.35, 9.25], [5.37, 7.26, 11.42], [13.05, 3.29, 1.69]], "Se": [[3.42, 9.71, 1.59], [3.21, 9.69, 8.12], [5.11, 6.35, 9.3], [0.46, 1.08, 9.02], [14.44, 8.15, 7.6], [6.8, 8.81, 0.44], [7.66, 0.93, 6.59], [8.06, 11.82, 6.24], [4.03, 1.69, 11.09], [3.14, 13.36, 9.68], [13.14, 1.23, 0.45], [9.45, 10.14, 3.08], [0.99, 14.76, 13.03]], "Te": [[6.39, 5.04, 6.06], [10.85, 0.12, 11.97], [14.68, 9.64, 0.2], [6.08, 8.87, 4.63], [11.34, 2.92, 3.56], [9.33, 4.69, 6.18], [9.81, 14.12, 3.51], [11.3, 10.38, 7.92], [5.86, 4.15, 13.27], [12.99, 13.5, 11.02], [6.14, 12.38, 2.42], [11.22, 5.31, 10.98], [3.35, 5.11, 5.89], [4.29, 13.18, 13.46], [2.6, 7.69, 5.19], [11.04, 7.89, 5.62], [1.77, 7.9, 11.4], [10.59, 7.7, 9.63], [12.52, 12.33, 0.22], [7.72, 0.85, 13.43], [14.11, 0.75, 5.26], [5.04, 13.11, 6.11], [0.06, 12.22, 7.51], [7.3, 8.92, 8.38], [12.16, 5.24, 0.21], [0.88, 10.54, 11.55], [9.93, 3.75, 14.32], [0.69, 3.64, 2.5], [0.61, 7.14, 1.13], [8.08, 3.14, 10.03], [9.98, 13.42, 14.41], [4.16, 2.3, 0.16], [11.71, 11.04, 10.72], [3.53, 1.34, 3.92], [1.82, 4.89, 9.58], [2.13, 12.56, 3.95], [12.88, 11.5, 4.19], [11.05, 13.84, 7.84], [11.5, 1.73, 7.81], [1.26, 4.02, 13.74], [8.99, 6.3, 2.86], [13.17, 2.62, 11.42], [4.24, 2.34, 7.61], [5.04, 9.86, 11.73], [6.87, 14.41, 9.76], [13.6, 6.83, 11.64], [7.68, 6.31, 12.17], [12.92, 4.62, 8.28], [7.96, 11.44, 12.49], [13.08, 7.58, 3.67], [10.66, 8.66, 14.32], [0.83, 13.76, 1.85], [14.34, 4.39, 5.86], [7.33, 2.65, 2.35], [3.63, 6.53, 13.2], [4.7, 5.67, 2.1]]}}, "density": {"method": "The volume that VASP's r²SCAN+rVV10 gave after the learned potential's quench.", "known_error": "It was about 4% under the measured density in 32 chalcogenide glasses and films.", "g_per_cm3": 5.31}, "thermal_conductivity": {"method": "Calculated by the harmonic theory of Allen and Feldman, in r²SCAN+rVV10 without spin, by our plane-wave PAW DFT code. That relaxed the cell's atoms again at its volume, to 0.003 eV/Å, and found its force constants by perturbation theory, at 300 eV and Γ. They were interpolated to 4×4×4 wavevectors. The long-ranged forces of the Born charges are left out in this cell, where the filled and empty levels at that k-point, which may be a defect's, lie within 0.5 eV, and the levels there are smeared by 0.05 eV. A mode's diffusivity sums its couplings to the others by the heat flux, and we gave that sum's delta function a Gaussian's standard deviation of 0.3 meV, which is four spacings of the lower half of the modes. The modes have Bose–Einstein statistics, and the structure is frozen at every temperature. Anharmonicity, the long free paths of sound waves, any electrons' heat and a film's interfaces are left out.", "known_error": "It usually reads low, and it failed its check on changes. For about 35 chalcogenide glasses and films at room temperature, it gave a median of about 0.75 of the measured value, and 0.6 to 1.15 for eight in ten. Most bulk selenides read about 0.7, as did Ge₂Sb₂Te₅, the best-measured film, while one laboratory's films and two Te-rich glasses mostly read high. It followed the changes among bulk Ge–Ga–Se glasses, but among like tellurides it did worse than assuming none. Other temperatures are unchecked, and many such glasses soften or crystallise below 600 K.", "cautions": ["Some of these results are doubtful; see the notes after them."], "at_300_k_w_per_m_k": 0.131, "along_x_y_and_z_at_300_k_w_per_m_k": [0.138, 0.139, 0.116], "by_temperature_w_per_m_k": {"100 K": 0.124, "150 K": 0.128, "200 K": 0.13, "250 K": 0.131, "300 K": 0.131, "400 K": 0.132, "500 K": 0.132, "600 K": 0.132}, "notes_on_the_results": {"cautions": ["In this cell, some interpolated modes away from Γ are imaginary, and are left out."]}}, "run_times": ["r²SCAN+rVV10 relaxation, perturbation theory and Allen–Feldman sums in our DFT code (100 atoms): 3,215 s on 16 vCPUs (AMD EPYC)."]}